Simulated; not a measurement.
{"formula": "Cs2BeF4", "space_group": "Pnma", "property": "band gap under pressure", "method": {"name": "r²SCAN, from cells of slightly less and more volume with the shape and atoms relaxed, at 0 K", "program": "dft", "known_error": "In our tests of r²SCAN on nine mostly stiff crystals without moments, the gap's dE/d ln V was on average 1.0 eV from the measured one and its dE/dP 7 meV per GPa, though a soft crystal's error per GPa can be many times that."}, "notes": ["The remaining notes are on the crystal's structure and ground state.", "The gap of a halide in r²SCAN is typically 25 to 35% too narrow, by our tests."], "caution": "The crystal's structure or ground state is in some doubt; see the notes after the results.", "values": {"gap_slope_with_pressure_meV_per_GPa": 218, "gap_slope_with_log_volume_eV": -6.2, "least_direct_gap_slope_with_log_volume_eV": -6.83, "hydrostatic_bulk_modulus_GPa": 28.4}, "structure": {"cell": {"a": 8.155, "b": 6.129, "c": 10.698}, "sites": [["Cs", "4c", 0.0149, 0.25, 0.1878], ["Cs", "4c", 0.3369, 0.25, 0.905], ["Be", "4c", 0.256, 0.25, 0.5838], ["F", "4c", 0.1947, 0.25, 0.4454], ["F", "4c", 0.4458, 0.25, 0.5918], ["F", "8d", 0.1872, 0.0425, 0.6494]], "relaxed_in": "r²SCAN", "starting_structure": "a calculated one from the Materials Project"}, "ground_state": {"method": "r²SCAN", "program": "dft", "energy_above_hull_meV_per_atom": 0, "band_gap_eV": 7.86, "magnetic_order": "none"}, "notes_on_the_results": {"notes": ["With 2% less and more volume (steps of 0.02 in ln V), and the shape and atoms relaxed, the pressure changes by +0.60 and −0.54 GPa, which is a bulk modulus of 28.4 GPa. Each 1% of volume changes a by 0.35%, b by 0.31% and c by 0.34%.", "The r²SCAN gap changes by +124 meV when squeezed and by −124 meV when stretched, so dE/d ln V is −6.20 eV and dE/dP is 218.1 meV per GPa.", "The least direct gap changes by +138 meV when squeezed and by −135 meV when stretched, so its dE/d ln V is −6.83 eV and its dE/dP is 240.4 meV per GPa.", "The remaining notes are on the crystal's structure and ground state.", "Learned potentials relaxed some other structures of this formula and put them higher, and DFT didn't calculate them, so one may still be lower."]}, "run_times": {"this_property": ["r²SCAN relaxation in a fixed cell, 8 runs (28 atoms, 72 k-points): from 10 s (1 step) to 33 s (4 steps) on 16 vCPUs (AMD EPYC), summing to 2.5 min.", "r²SCAN single point with band energies, 3 runs (28 atoms, 24 k-points, bands at 35 k-points): 12 to 14 s each on 16 vCPUs (AMD EPYC), summing to 39 s.", "Together these used 50 vCPU-minutes."]}}